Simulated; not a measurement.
{"formula": "BaPtGeSi2", "space_group": "I4mm", "property": "plasma frequency and Fermi velocity", "method": {"name": "r²SCAN", "program": "The DFT code and BoltzTraP2 26.3.1", "known_error": "In our tests on 28 metals, its plasma frequencies missed the measured ones by 13% in the median and were mostly too high, most of all in the magnets Fe and FeSn, at 1.7 and 2.6 times the measured."}, "notes": ["BoltzTraP2 interpolated the bands from 1224 irreducible k-points. The sums over the Fermi surface are at 300 K, without spin–orbit coupling. The plasma frequency is Drude's, unscreened. All electrons are taken to have one mean free path λ, which isn't calculated. Correlations that make electrons heavier are left out."], "values": {"plasma_frequency_eV": 4.5, "rms_fermi_velocity_1e5_m_per_s": 7.02, "resistivity_times_mean_free_path_1e-16_ohm_m2": 17.9, "lowest_plasma_frequency_eV": 3.54, "highest_plasma_frequency_eV": 4.92, "resistivity_times_mean_free_path_along_best_axis_1e-16_ohm_m2": 15.6, "resistivity_times_mean_free_path_along_worst_axis_1e-16_ohm_m2": 25.4}, "structure": {"cell": {"a": 4.462, "c": 10.275}, "sites": [["Ba", "2a", 0, 0, 0], ["Pt", "2a", 0, 0, 0.3436], ["Ge", "2a", 0, 0, 0.6052], ["Si", "4b", 0, 0.5, 0.246]], "relaxed_in": "r²SCAN", "starting_structure": "a calculated one from the Open Quantum Materials Database"}, "ground_state": {"method": "r²SCAN", "program": "dft", "energy_above_hull_meV_per_atom": 49, "magnetic_order": "none"}, "notes_on_the_results": {"notes": ["The plasma frequency is 4.92 eV in the ab plane and 3.54 along c, with a root mean square of 4.50. On their own k-mesh, these sums have 0.32 states per eV and atom at the Fermi level.", "The resistivity times λ is 15.6 × 10⁻¹⁶ Ω m² in the ab plane and 25.4 along c, with a harmonic mean of 17.9."]}, "run_times": {"this_property": ["r²SCAN single point with band energies, 5 runs (5 atoms, 512 k-points): from 13 s (bands at 89 k-points) to 27 s (bands at 320 k-points) on 4 vCPUs (AMD EPYC), summing to 1.9 min.", "r²SCAN single point with band energies, 2 runs (5 atoms, 512 k-points): 10 s (bands at 444 k-points) and 13 s (bands at 1,224 k-points) on 16 vCPUs (AMD EPYC).", "BoltzTraP2, band interpolation and Boltzmann transport, 4 runs (5 atoms, 3 bands): from 8 s (89 irreducible k-points) to 14 s (1,224 irreducible k-points) on 4 vCPUs (Intel Xeon), summing to 39 s.", "Together these used 16 vCPU-minutes."]}}